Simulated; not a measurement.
{"formula": "Mg2Ru7O18", "space_group": "P-1", "property": "Mössbauer parameters", "of": {"nucleus": "99Ru"}, "method": {"name": "r²SCAN", "program": "dft", "known_error": "In our tests its isomer shifts missed 11 measured ones by 0.06 mm/s on average, of a range of 1.9."}, "notes": ["The parameters are for atoms at rest. Velocities are for the γ ray of 89.4 keV. The coupling is eQVzz, for the excited level's tabulated quadrupole moment Q of +231 mb (Stone, IAEA, INDC(NDS)-0833, 2021). A site's number counts its element's sites in the structure's order.", "The hyperfine field rests on the calculated magnetic order, leaves out its orbital and dipolar parts, which can be as large, and isn't given as a value. In our tests on two oxides, with parallel spins, it was 0.9 and 2.9 times the measured one.", "The isomer shift is against Ru metal, from the density at the nucleus by a straight line that is fitted to the measured shifts of 11 sites. Four of those are complex ions, which we calculated in salts of our own choice. We haven't compared this nucleus's calculated couplings with measured ones.", "The gradients are those of the magnetic state, whose order, uneven filling of the orbitals or slight distortion can give a site a gradient or an asymmetry that the structure's symmetry forbids.", "The gradient at Ru depends on how its open d shell is filled, which spin–orbit coupling, left out here, can change. In our tests on four salts of Fe with nearly degenerate d orbitals, the splittings were mostly 1.6 to 3 times too large.", "The remaining notes are on the crystal's structure and ground state.", "Without a U, r²SCAN can turn an insulating oxide or halide with moments into a metal.", "r²SCAN can give a metal moments that are too large, or that the real one lacks, and can choose the wrong order."], "caution": "The crystal's structure or ground state is in some doubt; see the notes after the results.", "structure": {"cell": {"a": 6.594, "b": 6.993, "c": 7.544, "alpha": 91.48, "beta": 97.14, "gamma": 115.72}, "sites": [["Mg", "2i", 0.417, 0.6754, 0.0201], ["Ru", "1a", 0, 0, 0], ["Ru", "2i", 0.1661, 0.3768, 0.6945], ["Ru", "2i", 0.2213, 0.8842, 0.6939], ["Ru", "2i", 0.3775, 0.2847, 0.3806], ["O", "2i", 0.0606, 0.2624, 0.9077], ["O", "2i", 0.0777, 0.1356, 0.2473], ["O", "2i", 0.0955, 0.748, 0.4637], ["O", "2i", 0.1578, 0.6252, 0.8094], ["O", "2i", 0.2682, 0.1624, 0.598], ["O", "2i", 0.3079, 0.0387, 0.932], ["O", "2i", 0.3218, 0.5174, 0.4852], ["O", "2i", 0.484, 0.0876, 0.3187], ["O", "2i", 0.4998, 0.4733, 0.1784]], "relaxed_in": "r²SCAN", "starting_structure": "a guess, made by putting other elements into another crystal's structure, and relaxing or resizing it with learned potentials"}, "values": {"sites": {"Ru1": {"isomer_shift_mm_per_s": -0.18, "quadrupole_coupling_mm_per_s": -0.29, "Vzz_1e21_V_per_m2": -3.78, "asymmetry": 0.27, "Vzz_axis": "at 85° to its shortest bond (to O)", "contact_hyperfine_field_T": null}, "Ru2": {"isomer_shift_mm_per_s": -0.13, "quadrupole_coupling_mm_per_s": 1.06, "Vzz_1e21_V_per_m2": 13.7, "asymmetry": 0.49, "Vzz_axis": "at 17° to its shortest bond (to O)", "contact_hyperfine_field_T": null}, "Ru3": {"isomer_shift_mm_per_s": -0.03, "quadrupole_coupling_mm_per_s": -0.43, "Vzz_1e21_V_per_m2": -5.52, "asymmetry": 0.65, "Vzz_axis": "towards a neighbouring O", "contact_hyperfine_field_T": null}, "Ru4": {"isomer_shift_mm_per_s": -0.07, "quadrupole_coupling_mm_per_s": 0.39, "Vzz_1e21_V_per_m2": 5.05, "asymmetry": 0.4, "Vzz_axis": "towards a neighbouring O", "contact_hyperfine_field_T": null}}, "mean_isomer_shift_mm_per_s": -0.09}, "ground_state": {"method": "r²SCAN", "program": "dft", "energy_above_hull_meV_per_atom": 122, "magnetic_order": "antiferromagnetic"}, "notes_on_the_results": {"notes": ["At Ru1 the calculation gives a contact hyperfine field of size 31.3 T.", "At Ru2 the calculation gives a contact hyperfine field of size 22.4 T.", "At Ru3 the calculation gives a contact hyperfine field of size 33.0 T.", "At Ru4 the calculation gives a contact hyperfine field of size 40.6 T.", "By Löwdin's projections, Ru2's d orbitals hold 6.20 electrons, and dxy + dx²−y² − (dxz + dyz)/2 − dz² is +0.42, with z along the axis of Vzz; Ru3's d orbitals hold 6.08 electrons, and dxy + dx²−y² − (dxz + dyz)/2 − dz² is −0.01, with z along the axis of Vzz; Ru4's d orbitals hold 6.07 electrons, and dxy + dx²−y² − (dxz + dyz)/2 − dz² is +0.03, with z along the axis of Vzz. These counts move charge from anions to cations, so they compare only between sites with like neighbours, and to about 0.03 electron. A positive imbalance makes Vzz more positive, but uneven p orbitals, which aren't counted, often outweigh it.", "The remaining notes are on the crystal's structure and ground state.", "The ground state leaves out spin–orbit coupling, which is strong on Ru, and can change or remove the moments, and with them the order and any gap."]}, "run_times": {"this_property": ["r²SCAN single point with electric field gradients, 2 runs (54 atoms, spin-polarised): 4.4 min (96 k-points) and 14 min (175 k-points) on 16 vCPUs (AMD EPYC).", "r²SCAN single point (54 atoms, 192 k-points, spin-polarised): 18 min on 16 vCPUs (AMD EPYC).", "Together these used 9.8 vCPU-hours."]}}